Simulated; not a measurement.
{"property": "binding of a point defect to a dislocation", "host": "Ge", "host_structure": "diamond-cubic", "dislocation": "90° Shockley partial", "burgers_vector": "1/6⟨112⟩, 2.32 Å long", "line": "⟨110⟩", "glide_plane": "{111}", "form": "glide set, with the double-period reconstruction", "defect": "W in place of Ge", "series": ["Substitutes for Ge, and its vacancy, at the 90° Shockley partial (double period) in Ge, by defect", "W in place of Ge at the dislocations of Ge, by dislocation", "Substitutional W at the 90° Shockley partial (double period) in diamond-cubic elements, by host"], "definition": "The defect's energy in the perfect crystal less that at its best place found at the core, each over the same cell without it, so that a positive value means attraction. The defect is defined by the atoms added and removed, and may take any shape. The main value has the Fermi level at the middle of each method's own gap, and on each side the charge that HSE06 makes stable there, among those found. The cores' own bands keep their filling.", "cell": "A periodic cell of 576 atoms, 16.1 Å long along the line, has two straight dislocations of opposite sign, joined by a ribbon of intrinsic stacking fault. Each lies 20 Å from the nearest other, and the cell was strained to cancel its mean stress, except along the line. One dislocation takes the defect.", "method": "Plane-wave PAW DFT in our DFT code, at 0 K, with no vibrations or spin–orbit coupling. Every run has a cutoff of 330 eV (the middle of its fade, and below the program's default for many elements), with our DFT code's larger frozen core for Ge, and Gaussian smearing of 0.01 eV. r²SCAN relaxed the structures, at its own lattice. The values in HSE06 and a dielectric-dependent r²SCAN hybrid (5.6% exact exchange, which is 1/ε∞ in r²SCAN) are single points on those. Each supercell's energy follows our DFT code's search for lower electronic states, magnetic ones included. The reference is a perfect supercell of 576 atoms with the same length along the line. Forces are under 0.02 eV/Å, at the k-point (¼, ¼, ¼). Charged cells have Kumagai and Oba's correction, with r²SCAN's static permittivity (a mean of 17.7), and the two cells are aligned by the potential at the atoms farthest from the cores. A charge counts only where our own test finds its carriers bound to the defect, and not spread through the cell or along a core. A carrier that only a hybrid's own relaxation would trap is missed.", "search": "At the core the learned potential PET-MAD made 79 relaxations, from unlike sites and from random leaps. At each charge of the main search another learned potential relaxed 59 starts. DFT relaxed 20 structures: the lowest of those and some sites picked for their strain or bonding, and at other charges its own lowest and some with a bond opened. The perfect crystal was searched likewise, with 8 in DFT.", "known_errors": "This kind of calculation missed its small check against measurements. In Si, r²SCAN binds neutral O 44% and neutral B 90% more strongly than measured, and neutral Au 53% more weakly, though measurements average over sites. A weaker check of sites, mostly against images of nitride alloys, passed with 9 of 10: in eight cases in GaN, AlN and diamond (four from one experiment) r²SCAN puts the solute on the observed side of the core, as its size alone would, and in GaN it picks the dislocation that gathers more Al, but not the one that gathers more Mg. Binding energies in other hosts, and the charge levels, are unchecked. In 15 repeats, a cell with 1.8 times the atoms changed r²SCAN's binding by 0.025 eV (3%) on average, and by up to 0.08 eV (20%) for a charged dopant in GaAs. In 5, a longer line changed it by 0.016 eV (1%) on average. In 29 random cases, two searches from different seeds, one twice as wide and neither with exchanges of atoms, gave main values within 0.05 eV in 25. For a vacancy and an interstitial in SiC they differed by 0.6 and 0.7 eV (19 and 66%). In 6 cases the energy at some charge differed by over 0.1 eV, so the other charges and the levels are less sure. On 67 bindings in 14 semiconductors, r²SCAN in VASP differed by 0.024 eV (2%) on average, and at most by 0.18 eV (43%), for Cu in InP. That leaves out five in which VASP ended in another spin state, and those in which it gave no value. In 58 tests of r²SCAN, PBEsol and RPBE on small cells, these settings gave forces within 0.5% of those at 600 eV with the default cores.", "doubts": ["Some of these results are doubtful; see the notes after them."], "charge": {"at_the_core": -1, "in_the_perfect_crystal": 0}, "binding_energy_eV": {"r²SCAN": 0.92, "HSE06": 1.01, "dielectric-dependent r²SCAN hybrid": 0.88}, "agreement": "All find attraction. They span 0.13 eV, or 14% of their mean size.", "by_charge": {"+2": {"r²SCAN at the core": "leaves holes in a band", "r²SCAN in the perfect crystal": "9 Ge at 2.48–3.03 Å, 0.0 μB, and metastable, as freeing carriers to a band gains 1.54 eV"}, "+1": {"r²SCAN at the core": "not calculated", "r²SCAN in the perfect crystal": "9 Ge at 2.48–3.09 Å, 1.0 μB, and metastable, as freeing carriers to a band gains 1.35 eV"}, "0": {"r²SCAN at the core": "5 Ge at 2.38–2.69 Å, 0.0 μB", "r²SCAN in the perfect crystal": "4 Ge at 2.48–2.49 Å, 2.0 μB", "binding_eV": {"r²SCAN": 0.8, "HSE06": 0.75}}, "−1": {"r²SCAN at the core": "5 Ge at 2.39–2.70 Å, 1.0 μB", "r²SCAN in the perfect crystal": "4 Ge at 2.45 Å, 1.0 μB, and metastable, as freeing carriers to a band gains 0.19 eV"}, "−2": {"r²SCAN at the core": "6 Ge at 2.43–2.74 Å, 0.0 μB", "r²SCAN in the perfect crystal": "4 Ge at 2.42 Å, 0.0 μB, and metastable, as freeing carriers to a band gains 0.57 eV"}}, "charge_levels": {"about": "Transitions between the charges that count, in eV above the perfect crystal's valence edge, so with no shallow, hydrogen-like ones. HSE06 has only the charges that r²SCAN makes stable in or near its gap, at the core or in the crystal. The core's are given only within the window in which the clean core stays neutral, as judged by the clean array's bands and by opening a bond to trap two carriers.", "r²SCAN": {"crystal's_gap": 0.34, "in_the_perfect_crystal": "none found", "window": [0.02, 0.24], "at_the_core": "none found", "binding_eV_with_the_Fermi_level_at_the_window's_ends": [0.8, 0.99]}, "HSE06": {"crystal's_gap": 0.77, "in_the_perfect_crystal": {"0/−1": 0.74}, "window": [0.04, 0.61], "at_the_core": {"0/−1": 0.13, "−1/−2": 0.44}, "binding_eV_with_the_Fermi_level_at_the_window's_ends": [0.75, 1.4]}}, "by_place": {"about": "r²SCAN's binding at each unlike place that it relaxed, with the charge 0 there and in the perfect crystal.", "columns": ["x from the core's middle (Å)", "y", "the clean site's volume (% over the crystal's)", "nearest atoms", "binding (eV)"], "rows": [[0.2, 0.3, 2.6, "5 Ge at 2.38–2.69 Å, with 0 μB, for 2 in the crystal", 0.8], [0.1, 0.3, 2.5, "5 Ge at 2.38–2.67 Å, with 0 μB, for 2 in the crystal", 0.64], [1.5, -0.6, 0.6, "6 Ge at 2.45–2.84 Å", 0.34], [2.4, 3.5, 7.2, "4 Ge at 2.49–2.56 Å", 0.23], [-1.2, -0.8, 1.5, "6 Ge at 2.47–2.89 Å", 0.19], [-1.2, -0.5, 0.6, "6 Ge at 2.53–2.85 Å", 0.17], [1.4, 0.9, 2.6, "5 Ge at 2.47–2.88 Å", 0.08], [-9.2, 9.4, 0.2, "4 Ge at 2.48–2.49 Å", 0.0, "between the dislocations"], [-2.1, -3.3, -5.8, "6 Ge at 2.39–2.91 Å, with 0 μB, for 2 in the crystal", -0.43]]}, "structures_in_r²SCAN": {"about": "Of the main states. Atoms are given in Å from the guest, with z along the line, and at the core y normal to {111}. The crystal's nearest neighbours are 2.46 Å apart. A Löwdin charge depends on its basis, and suits only a comparison of the two places.", "clean_core": {"period_ang": 8.03, "in_8.03_ang_of_line": {"rings_of_3_4_5_or_7_atoms": {"5": 4, "7": 8}, "atoms_without_their_four_usual_neighbours": {}}, "shortest_and_longest_bonds_ang": {"Ge–Ge": [2.4, 2.58]}, "least_and_greatest_bond_angle_deg": [94, 134]}, "at_the_core": {"ang_from_the_core's_middle": 0.2, "side": "level with its middle", "clean_site's_Voronoi_volume_percent_over_the_crystal's": 2.6, "clean_site's_neighbours": {"Ge": 4}, "electron's_potential_energy_at_the_clean_site_over_the_far_atoms'_eV": 0.01, "nearest_atoms": "5 Ge at 2.39–2.70 Å", "ang_off_its_site": 0.78, "host_atoms_that_moved_over_0.3_bonds": 1, "Lowdin_charge_e": 0.42, "moment_added_to_the_cell_muB": 1.0, "guest's_Hirshfeld_moment_muB": 0.81, "charge_correction_eV": 0.04, "atoms": ["W 0.00 0.00 0.00", "Ge 0.06 -0.96 -2.18", "Ge -0.01 2.47 -0.35", "Ge 0.67 -0.76 2.31", "Ge -2.55 -0.63 -0.30", "Ge 2.58 -0.69 -0.38", "Ge 0.08 -3.13 1.67", "Ge -1.28 3.36 1.65", "Ge -0.77 0.13 4.05", "Ge 0.12 -3.36 -2.39", "Ge 2.35 3.39 -0.38", "Ge 1.14 -4.10 -0.31", "Ge -0.70 0.16 -4.22", "Ge -4.01 0.18 1.55", "Ge 4.06 0.13 1.44", "Ge -1.28 3.44 -2.28"]}, "in_the_perfect_crystal": {"nearest_atoms": "4 Ge at 2.48–2.49 Å", "ang_off_its_site": 0.0, "host_atoms_that_moved_over_0.3_bonds": 0, "Lowdin_charge_e": 0.54, "moment_added_to_the_cell_muB": 2.0, "guest's_Hirshfeld_moment_muB": 1.58, "relaxation_volume_from_the_cell's_pressure_ang3": 4.4, "atoms": ["W 0.00 0.00 0.00", "Ge 1.17 -0.83 -2.03", "Ge 1.17 -0.83 2.03", "Ge -2.34 -0.83 0.00", "Ge 0.00 2.49 0.00", "Ge 0.00 0.00 -4.03", "Ge 0.00 0.00 4.03", "Ge -3.49 0.00 2.01", "Ge -1.16 3.29 2.01", "Ge 1.16 -3.29 2.01", "Ge -1.16 3.29 -2.02", "Ge 2.33 3.29 0.00", "Ge 3.49 0.00 2.02", "Ge 3.49 0.00 -2.02", "Ge -2.33 -3.29 0.00", "Ge -3.49 0.00 -2.02", "Ge 1.17 -3.30 -2.02"]}}, "notes_on_the_results": {"doubts": ["Our DFT code warned of gap_may_close in HSE06 and the dielectric-dependent r²SCAN hybrid."]}, "run_times": ["r²SCAN relaxation of the host alone in the dipole's cell, with a search for lower electronic states, in our DFT code (576 atoms): 376 s on 32 vCPUs (AMD EPYC).", "a search of a defect's sites and shapes, with the learned potential PET-MAD, 2 runs (576 atoms): 249 to 263 s each on 16 vCPUs (Intel Xeon).", "r²SCAN relaxation of the defect in the dipole's cell, with a search for lower electronic states, in our DFT code, 20 runs (576 atoms): 54 to 270 s each on one H100.", "relaxations with a learned potential, and not DFT, 9 runs (576 atoms): 6 to 11 s each on one shared H100.", "r²SCAN relaxation of the host after the guest has left, in the dipole's cell, with a search for lower electronic states, in our DFT code, 2 runs (576 atoms): 30 s each on one H100.", "HSE06 single point of the defect in the dipole's cell, with a search for lower electronic states, in our DFT code, 3 runs (576 atoms): 105 to 290 s each on one H100.", "HSE06 single point of the host alone in the dipole's cell, with a search for lower electronic states, in our DFT code (576 atoms): 48 s on one H200.", "r²SCAN relaxation of carriers that the clean core traps, in the dipole's cell, with a search for lower electronic states, in our DFT code, 2 runs (576 atoms): 417 to 443 s each on 32 vCPUs (AMD EPYC).", "dielectric-dependent r²SCAN hybrid single point of the defect in the dipole's cell, with a search for lower electronic states, in our DFT code (576 atoms): 139 s on one H100.", "dielectric-dependent r²SCAN hybrid single point of the host alone in the dipole's cell, with a search for lower electronic states, in our DFT code (576 atoms): 61 s on one H200.", "r²SCAN relaxation of the host alone in the perfect supercell, with a search for lower electronic states, in our DFT code (576 atoms): 359 s on 32 vCPUs (AMD EPYC).", "r²SCAN relaxation of the defect in the perfect supercell, with a search for lower electronic states, in our DFT code, 8 runs (576 atoms): 47 to 205 s each on one H100.", "HSE06 single point of the defect in the perfect supercell, with a search for lower electronic states, in our DFT code, 3 runs (576 atoms): 65 to 303 s each on one H100.", "HSE06 single point of the host alone in the perfect supercell, with a search for lower electronic states, in our DFT code (576 atoms): 46 s on one H200.", "dielectric-dependent r²SCAN hybrid single point of the defect in the perfect supercell, with a search for lower electronic states, in our DFT code (576 atoms): 71 s on one H100.", "dielectric-dependent r²SCAN hybrid single point of the host alone in the perfect supercell, with a search for lower electronic states, in our DFT code (576 atoms): 62 s on one H200."]}